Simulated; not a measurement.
{"formula": "VO2", "space_group": "C2/m", "property": "vacancy", "of": {"defect": "V vacancy", "charge": 0}, "method": {"name": "r²SCAN+U (U = 1 eV on V) supercell, relaxed in a fixed cell", "program": "dft"}, "notes": ["An element's sites are numbered in the order in which the structure lists them.", "The remaining notes are on the crystal's structure and ground state.", "A real form can lie above another if it is made at high pressure or temperature. DFT can also misrank two forms, as r²SCAN puts rutile above anatase, and hcp Co above bcc.", "r²SCAN+U can choose the wrong magnetic order, or give one to a crystal that really has none.", "A U can give moments to a compound with one d electron that really has none, as it does the metal SrVO₃, and VO₂, whose ions really pair."], "caution": "The crystal's structure or ground state is in some doubt; see the notes after the results.", "values": {"formation_energy_with_its_atom_put_in_its_element_eV": null, "element_as": null, "change_of_net_moment_muB": null}, "structure": {"cell": {"a": 12.042, "b": 3.653, "c": 6.475, "beta": 106.49}, "sites": [["V", "4i", 0.1015, 0, 0.1848], ["V", "4i", 0.1923, 0, 0.7672], ["O", "4i", 0.0604, 0, 0.8724], ["O", "4i", 0.1337, 0, 0.5066], ["O", "4i", 0.2691, 0, 0.1581], ["O", "4i", 0.3623, 0, 0.7895]], "relaxed_in": "r²SCAN+U (U = 1 eV on V)", "starting_structure": "a measured one from the Crystallography Open Database"}, "ground_state": {"method": "r²SCAN+U", "program": "dft", "energy_above_hull_meV_per_atom": 8, "magnetic_order": "ferromagnetic"}, "notes_on_the_results": {"notes": ["Its energy isn't settled. It changes the moments of atoms over 5.1 Å away by up to 0.5 μB, so the supercell has left the crystal's magnetic state. In a supercell of 72 atoms that repeats every 9.3 Å, the calculation gave 5.29 eV for the vacancy on V1, against V's fitted energy. The vacancy is set against the supercell relaxed without it, which lies 0.09 eV under the undistorted crystal. The cell's net moment changed by −5.00 μB. A lone vacancy's energy in this crystal may be very different, so nothing here counts as a value. A learned potential (PET-OMat) gave DFT its first guess.", "The remaining notes are on the crystal's structure and ground state.", "The crystal lies 8 meV per atom above another structure of this formula, one from our own calculations in space group P2_1/c.", "The crystal comes out as a metal with its U, which suits insulators: a U favours moments, and an order of charges or orbitals that would open a gap can be missed."]}, "run_times": {"this_property": ["The learned potential PET-OMat, relaxations of a supercell with a vacancy (71 atoms, 2 defect positions): 95 s on 16 vCPUs (Intel Xeon).", "r²SCAN+U relaxation in a fixed cell, 6 runs (24 k-points, spin-polarised): from 4.9 min (71 atoms, 9 steps) to 15 min (71 atoms, 16 steps) on 16 vCPUs (AMD EPYC), summing to 53 min.", "r²SCAN+U single point, 3 runs (spin-polarised): from 2.4 min to 3.5 min (both of those: 71 atoms, 24 k-points) on 16 vCPUs, summing to 8.4 min.", "r²SCAN+U single point (12 atoms, 144 k-points, spin-polarised): 38 s on 4 vCPUs (Intel Xeon 6975P-C).", "r²SCAN+U single point, 3 runs (189 k-points, spin-polarised): from 8.3 min to 9.5 min (both of those: 71 atoms) on 32 vCPUs (AMD EPYC), summing to 27 min.", "Together these used 31 vCPU-hours.", "Its runs, timed or not, include those on the perfect crystal, but not any shared ones behind its element's energy."]}}